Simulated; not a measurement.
{"molecule": "TeH(SiH3)", "what": "The cross section and rate for the ionisation of hydrido(silyl)tellurium by electrons, with its polarisability, in the gas", "formula": "H4SiTe", "ligands": {"SiH3": "silyl"}, "about": "Each species is calculated as one molecule in vacuum, in its lowest form found. Molecules are chosen to fill series, and some have never been made.", "series": ["The ions of MH(SiH3), in the gas", "The ions of Te(SiH3)X, in the gas", "The ions of TeHX, in the gas", "The ions of TeH₂₋ₙ(SiH3)ₙ, in the gas"], "method": {"structure": "The lowest form found of the neutral, a singlet, from starts that the learned potential OrbMol-v2 proposed. It was relaxed in ωB97X-D3(BJ), in PySCF.", "cross_section": "The binary-encounter-Bethe (BEB) model of Kim and Rudd (Phys. Rev. A 50, 3954), a formula with no fitted constant, on the binding and kinetic energies of Hartree–Fock orbitals from PySCF 2.15.1. Those are in def2-TZVP. The level with the largest share (94%) of the orbital that ωB97X-D3(BJ)'s ion lacks is moved to ωB97M-V's vertical ionisation energy, as is any that lies above that, and the others keep Hartree–Fock's energies, which are often too deep. The rates depend strongly on those levels, so they're rougher than the peak. It's the total over all the ions that a collision gives, but leaves out excitation followed by autoionisation. Orbitals of like energies are listed together. Atoms beyond Ne have that basis uncontracted, and SBKJC core potentials, after Huo and Kim (Chem. Phys. Lett. 319, 576). Ionisation from those cores is left out.", "on_G₀W₀'s_levels": "The same sum, on ωB97X-D3(BJ)'s orbitals in that basis, with their binding energies from PySCF's G₀W₀ (density-fitted, by analytic continuation), and with no level moved. Each estimates a band of the photoelectron spectrum, without spin–orbit coupling, though beyond about 20 eV a real band often breaks up into satellites. Levels that DFT puts deeper than 40 eV only keep DFT's energies, and are marked so. A level's make-up is Löwdin's, in the free atoms' orbitals.", "dipole_and_polarisability": "ωB97M-V without its VV10 term, in PySCF, with all electrons in x2c-TZVPPall and diffuse functions. The polarisability is the electronic part alone, from the dipole in small static fields."}, "checks_against_measurements": ["On 13 measured peak cross sections of main-group molecules (etchants, CO2 and halides of Si, Ga, Ge and Sn), BEB on Hartree–Fock's levels is off by a mean of 1.54 Å² (20.6%), and it misses the limits that were set beforehand (20% in values, 50% in their differences, and 85% of those with the right sign). Its mean signed error is -9.8%, and its largest is 3.71 Å². Its differences between related molecules are 38% off, and 10 of the 11 that are clearly not zero have the right sign. On those 13, BEB on G₀W₀'s levels is off by 22.7%, and misses the limits too. On 7 more (alcohols, oxides of nitrogen and C2H2), which are too few to judge, the two are off by 12.5% and 20.6%, or 16.1% and 19.5% with a rough value for SiMe4.", "The rates, and the cross sections away from the peak, aren't checked.", "On 240 measured photoelectron bands up to 20 eV, of 50 small closed-shell molecules with no metal (matched in order), G₀W₀ is off by a mean of 0.24 eV (1.6%) and at most 1.0 eV, which passes the limit of 3% that was set beforehand. On 58 measured first bands of closed shells, many with heavy atoms, G₀W₀ is off by a mean of 0.15 eV (1.3%) and at most 0.5 eV, which passes the limit of 3% that was set beforehand. Radicals' aren't checked.", "On 16 measured polarisabilities (of hydrides, halides, three metallocenes and OsO4), ωB97M-V is off by a mean of 0.31 Å³ (3.6%), which passes the limit of 6% that was set beforehand, as do its trends. It had no case like this one, so this counts as unchecked."], "vertical_ionisation_energy_eV": {"ωB97M-V": 8.69, "PBE0-D3(BJ)": 8.66, "r²SCAN-D4": 8.65, "B2GP-PLYP-D3(BJ)": 8.65, "CCSD(T)": 8.73}, "Hartree–Fock_orbitals_[binding_eV,kinetic_eV,electrons]": [[8.6, 11.3, 2, "moved to the ionisation energy"], [10.8, 12.6, 2], [12.7, 14.5, 2], [13.6, 14.2, 2], [13.9, 13.4, 2], [19.2, 9.9, 2], [22.9, 8.2, 2]], "BEB_cross_section_Å²": {"10 eV": 0.416, "12 eV": 1.23, "15 eV": 2.89, "20 eV": 5.51, "30 eV": 8.58, "50 eV": 10.2, "70 eV": 9.99, "100 eV": 9.09, "200 eV": 6.54, "500 eV": 3.56, "1000 eV": 2.09}, "its_peak": {"eV": 54, "Å²": 10.2}, "BEB_rate_coefficient_for_Maxwellian_electrons_m³_per_s": {"kT = 2 eV": {"value": 6.1e-16, "with_the_methods'_highest_and_lowest_ionisation_energies": [6e-16, 6.2e-16]}, "kT = 3 eV": {"value": 4e-15, "with_the_methods'_highest_and_lowest_ionisation_energies": [3.9e-15, 4e-15]}, "kT = 5 eV": {"value": 2.1e-14, "with_the_methods'_highest_and_lowest_ionisation_energies": [2.1e-14, 2.1e-14]}, "kT = 10 eV": {"value": 9.1e-14, "with_the_methods'_highest_and_lowest_ionisation_energies": [9.1e-14, 9.1e-14]}}, "on_G₀W₀'s_levels": {"G₀W₀_levels_[binding_eV,kinetic_eV,electrons,make-up]": [[8.6, 11.7, 2, "94% Te 5p"], [10.6, 12.8, 2, "61% Te 5p, 21% Si 3p"], [12.3, 15.0, 2, "51% H 1s, 26% Te 5p"], [13.0, 14.1, 2, "55% H 1s, 39% Si 3p"], [13.3, 13.1, 2, "45% H 1s, 29% Si 3p"], [17.7, 9.8, 2, "41% H 1s, 39% Si 3s"], [20.2, 8.4, 2, "64% Te 5s"]], "BEB_cross_section_Å²": {"10 eV": 0.455, "12 eV": 1.31, "15 eV": 3.21, "20 eV": 6.0, "30 eV": 9.31, "50 eV": 10.9, "70 eV": 10.6, "100 eV": 9.64, "200 eV": 6.9, "500 eV": 3.74, "1000 eV": 2.19}, "its_peak": {"eV": 53, "Å²": 10.9}, "BEB_rate_coefficient_for_Maxwellian_electrons_m³_per_s": {"kT = 2 eV": 6.7e-16, "kT = 3 eV": 4.4e-15, "kT = 5 eV": 2.3e-14, "kT = 10 eV": 9.9e-14}, "agreement": "Its first level, at 8.59 eV, is 1% below ωB97M-V's vertical ionisation energy without its spin–orbit shift. Its peak is 7% above that on Hartree–Fock's levels, and its rate at kT = 3 eV is 10% above theirs."}, "in_ωB97M-V": {"dipole_moment_D": 0.57, "mean_polarisability_Å³": 10.7}, "atoms_in_ωB97X-D3(BJ)_Å": "Te 0.000 0.000 0.000; H -1.067 -0.279 1.228; Si -1.231 2.012 -0.731; H -2.619 1.680 -1.121; H -1.256 3.045 0.330; H -0.486 2.518 -1.907", "run_times": ["ωB97X-D3(BJ) relaxations of a neutral species, with its vibrations, and its single points in four functionals and with spin–orbit coupling, and its ions at that structure, its Hartree–Fock orbitals and its dipole in small fields, in PySCF (6 atoms): 143 s on 4 vCPUs (AMD EPYC).", "ωB97X-D3(BJ) single points of a neutral and its cation, with the neutral's Hartree–Fock orbitals and G0W0 levels, in PySCF (6 atoms): 26 s on 4 vCPUs (AMD EPYC)."]}